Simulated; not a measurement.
{"formula": "CaGeO3", "space_group": "Pnma", "property": "the elastic constants, and the bulk, shear and Young's moduli", "method": {"name": "small strains, starting from the crystal as relaxed in vdW-DF2", "program": "VASP 6.6.1", "run_in": "vdW-DF2", "as_run": ["VASP strained the relaxed crystal, in vdW-DF2."], "in_general": "The cell is strained slightly along each independent direction, its atoms are relaxed, and the elastic constants are read from the stresses, in the ground state's own method and magnetic order. The moduli are Hill's means for a dense polycrystal at 0 K. They say how a perfect crystal gives at first, and nothing of when it yields or breaks. Our DFT code, VASP or ABINIT gives the forces and stresses, and our own scripts fit the constants to them. Outside our DFT code they also relax the atoms, and they correct VASP's stress for its cutoff."}, "notes": ["VASP strained the relaxed crystal, in vdW-DF2."], "values": {"bulk_modulus_in_GPa": 142, "shear_modulus_in_GPa": 88, "Young's_modulus_in_GPa": 220}, "structure": {"cell": {"a": 5.488, "b": 7.673, "c": 5.413}, "sites": [["Ca", "4c", 0.0463, 0.25, 0.4901], ["Ge", "4a", 0, 0, 0], ["O", "4c", 0.4778, 0.25, 0.5821], ["O", "8d", 0.209, 0.5427, 0.7056]], "relaxed_in": "vdW-DF2", "starting_structure": "a calculated one from the Materials Project"}, "notes_on_the_results": {"notes": ["Elastic constants in GPa (atoms relaxed under strains of about 1%, x along a and y in the plane of a and b): C₁₁ = 249, C₁₂ = 88.2, C₁₃ = 81.6, C₂₂ = 250, C₂₃ = 94.7, C₃₃ = 255, C₄₄ = 94.5, C₅₅ = 74.4, C₆₆ = 116.", "A polycrystal, by Hill's mean: bulk modulus 142 GPa, shear modulus 88.5 GPa, Young's modulus 220 GPa, Poisson's ratio 0.24."]}, "run_times": {"this_calculation": ["The learned potential PET-OMat, finite-difference Hessian to precondition DFT's relaxation, 7 runs (20 atoms): 10 to 12 s each on 4 vCPUs (AMD EPYC), summing to 78 s.", "VASP, vdW-DF2 relaxation in a fixed cell for the elastic constants, 7 runs (20 atoms, 90 k-points): from 2.3 min (2 steps) to 8.1 min (4 steps) on 32 vCPUs, summing to 37 min.", "Together these used 20 vCPU-hours."]}}